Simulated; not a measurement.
{"property": "XPS core-level shifts at a defect", "host": "bulk hexagonal BN", "formula": "BN", "space_group": "P6_3/mmc", "defect": "an interstitial H", "symbol": "H_i(+1)", "charge": 1, "series": ["Core-level shifts of the host's atoms around an interstitial guest in bulk hexagonal BN"], "method": "Every value is calculated by DFT, and not measured, in the plane-wave PAW program VASP 6.6.1. The cell has 168 sites, on the measured lattice (Wyckoff, Crystal Structures, volume 1, 1963), with one mean-value k-point, a cutoff of 410 eV and the PAW files B_GW, H and N. The start is the lowest state of this charge in an earlier search of many sites, shapes and spins, in r²SCAN and HSE06. Its relaxation is in the meta-GGA r²SCAN, as a closed shell. That state's bonds, charges and core levels are used to choose at most three atoms, within 5.5 Å of the defect. On that structure, r²SCAN, the screened hybrid HSE06 and the GGA PBEsol give each one's binding energy as the difference of two total energies (ΔSCF), without and with a whole core hole. Its electron leaves the cell, the valence electrons relax, and the atoms and the other core electrons are held. The hole has no spin, and there is no spin–orbit coupling. Such an energy holds a constant of the PAW file, so only its shift is given, from a reference in the same supercell. Our own code aligns each cell with the perfect one by its far atoms' core levels, and takes out the potential of a charged defect's images, as Kumagai and Oba's point charges (Phys. Rev. B 89, 195205) in the crystal's calculated static permittivity. Bader charges are from critic2, with the smooth valence density summed in the whole density's basins, so they can differ from all-electron ones. The warm-ups start from neutral atoms' density, which in a charged cell draws a harmless warning from VASP's mixer (BRMIX).", "definitions": "A positive shift is to a higher binding energy. It's that between two peaks of one sample, with one Fermi level, in the limit of few defects. A defect that moves the Fermi level also moves all the peaks together, which isn't counted. A charged defect's own potential is counted, with no screening by free carriers or by a nearby defect of the other sign. The initial-state part is from the Kohn–Sham core level in the ground state, and the screening part is the rest, which is negative where the electrons screen the hole better than at the reference. The final state is the one that an SCF with a closed shell reached, and there are no satellites, widths or intensities. Few atoms lie beside a dilute defect, so a shift doesn't show that its peak could be seen. A small v is a vacancy.", "lab_check": "This method missed its lab check, whose mark was a mean miss of 25%. On 36 shifts of a host's atom with one or two known bonds changed, r²SCAN's mean miss was 0.63 eV, or 56% of the measured shifts' mean size (59% in HSE06 and 52% in PBEsol). Of the 34 that were measured at 0.3 eV or more, it gave 33 the right sign and 1 almost no shift, but it gave the smaller shift of Si–H in silicon the wrong sign. All are lines of O, C, Si, Ge or As, so no metal's line was checked, and none was measured at a lone defect in a bulk crystal. They are of the same bond at a surface, at an interface or in a film, where its strain, screening and charge differ. Our shift was too large in 13 of the 14 where our defect was charged (mostly O–H), and too small in 15 of the 22 where it was neutral. On 6 shifts between two forms of a guest, mostly in heavily doped or implanted samples, r²SCAN's mean miss was 2.55 eV (89%), with every sign right. Most of that miss is from two shifts in SiO₂ between forms of opposite charge, which it made about 2.5 times too large.", "known_error": "In our tests in r²SCAN, a cell about twice as large moved 35 shifts at 16 charged defects by a mean 0.02 eV (1.5% of their mean size) and at most 0.08, and 12 shifts at 6 neutral ones by a mean 0.04 eV (6%) and at most 0.15, at a deep defect in silicon. A cutoff of 600 eV with harder PAW files for the light elements moved 20 shifts by a mean 0.01 eV (0.7%). Like atoms' core levels in the perfect cells differ by up to 0.04 eV, and mostly by under 0.01, so a shift of under 0.1 eV means little. Searching 61 defects again, with three times the random moves, found a lower state at 7 of their 183 stable charges (4%).", "notes": ["H has no core level.", "In our test on one pair of gas molecules, the frozen core of this PAW file for B made the B 1s shift 7% larger than all-electron ΔSCF's in PySCF."], "lines": [{"line": "N 1s", "atom": "N2", "which": "an N that is bonded to H, and is on or near a site of its own, 1.0 Å from the nearest part of the defect", "neighbours_in_r²SCAN": "1 H at 1.04 Å and 3 B at 1.53 Å", "Bader_charge_in_r²SCAN_e": -2.0, "against": "the line of N in the perfect crystal", "shift_eV": {"r²SCAN": 3.47, "HSE06": 3.56, "PBEsol": 3.3}, "agreement_between_methods": "The three methods agree on the sign. They span 0.26 eV, or 8% of their mean size.", "parts_in_r²SCAN_eV": {"initial_state": 3.23, "screening": 0.24}, "alignment_and_images_included_in_r²SCAN_eV": 0.72, "reference_sites_in_r²SCAN": [{"neighbours": "3 B at 1.45 Å", "Bader_charge_e": -2.22}]}, {"line": "B 1s", "atom": "B5", "which": "of the B at and around the defect, the one with the largest initial-state shift, which is on or near a site of its own, 2.0 Å from the nearest part of the defect", "neighbours_in_r²SCAN": "3 N at 1.42 to 1.53 Å", "Bader_charge_in_r²SCAN_e": 2.21, "against": "the line of B in the perfect crystal", "shift_eV": {"r²SCAN": 1.71, "HSE06": 1.75, "PBEsol": 1.63}, "agreement_between_methods": "The three methods agree on the sign. They span 0.12 eV, or 7% of their mean size.", "parts_in_r²SCAN_eV": {"initial_state": 1.78, "screening": -0.07}, "alignment_and_images_included_in_r²SCAN_eV": 0.71, "reference_sites_in_r²SCAN": [{"neighbours": "3 N at 1.45 Å", "Bader_charge_e": 2.22}]}], "structure_in_r²SCAN": {"shape": "One H lies between the sites, with 1 N at 1.04 Å.", "largest_force_eV_per_Å": 0.03, "triplet_above_the_closed_shell_at_this_structure_and_k_point_eV": 4.6, "nearest_and_most_shifted_atoms": {"columns": "atom, x, y and z (Å from the defect's middle), Bader charge (e), and initial-state shift (eV; B 1s and N 1s) from its own site in the perfect crystal, or for one of the defect's own atoms from its reference", "rows": ["H1 0.000 0.000 0.000 +0.47 –", "N2 0.000 -0.004 -1.043 -2.00 +3.23", "B3 1.313 0.754 -1.282 +2.21 +1.78", "B4 -1.314 0.754 -1.282 +2.21 +1.78", "B5 0.000 -1.520 -1.278 +2.21 +1.78", "B6 -0.004 -0.024 2.122 +2.20 +0.80", "N7 1.246 0.698 2.065 -2.22 +0.86", "N8 -1.255 0.698 2.065 -2.22 +0.86", "N9 -0.004 -1.468 2.067 -2.22 +0.85", "N10 1.257 2.168 -1.319 -2.22 +1.20", "N11 -1.258 2.168 -1.319 -2.22 +1.20", "N12 2.510 -0.001 -1.319 -2.22 +1.20", "N13 -2.510 -0.001 -1.318 -2.22 +1.20", "N14 1.252 -2.179 -1.316 -2.22 +1.20", "N15 -1.253 -2.179 -1.316 -2.22 +1.20", "B16 0.000 2.896 -1.315 +2.23 +1.12"]}, "primitive_cell_Å": ["2.5040 0.0000 0.0000", "-1.2520 2.1685 0.0000", "0.0000 0.0000 6.6610"], "supercell_matrix": [[-2, 3, -1], [-2, 3, 1], [5, 3, -1]], "nearest_image_Å": 12.8}, "run_times": ["r²SCAN relaxation in VASP, with core levels and a triplet's single point (169 atoms): 478 s on 16 vCPUs (AMD EPYC).", "r²SCAN relaxation of the perfect cell in VASP, with core levels (168 atoms): 107 s on 16 vCPUs (AMD EPYC).", "r²SCAN single point in VASP, and its Bader charges in critic2, 2 runs (168 to 169 atoms): 156 to 213 s each on 16 vCPUs (AMD EPYC).", "r²SCAN single points without a core hole and with each, in VASP, from a semilocal warm-up, 3 runs (168 to 169 atoms): 460 to 706 s each on 16 vCPUs (AMD EPYC, Intel Xeon).", "HSE06 single point without a core hole, in VASP, from a semilocal warm-up, 2 runs (168 to 169 atoms): 492 to 569 s each on 16 vCPUs (AMD EPYC, Intel Xeon).", "HSE06 single point with a core hole, in VASP, from a semilocal warm-up, 4 runs (168 to 169 atoms): 361 to 460 s each on 16 vCPUs (AMD EPYC).", "PBEsol single points without a core hole and with each, in VASP, from a semilocal warm-up, 3 runs (168 to 169 atoms): 134 to 148 s each on 16 vCPUs (AMD EPYC).", "PBEsol single point without a core hole, in VASP, from a semilocal warm-up (168 atoms): 57 s on 16 vCPUs (AMD EPYC)."]}